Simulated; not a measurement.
{"material": "amorphous SiO₂/largely crystalline HfO₂ with an oxide layer of 50% Mg and 50% Po, at 10.9×10¹⁴ cations/cm²", "family": "thinner and thicker dipole layers between amorphous silica and largely crystalline hafnia", "design": {"dopant": "Mg", "codopant": "Po", "share": 50, "cations": 12}, "added_cations_1e14_per_cm2": {"Mg": 5.44, "Po": 5.44}, "method": "Learned potentials made this structure. NEP89 quenched the two films, and PET-MAD relaxed them, and then, with every mass set to 25 u, melted the middle of the stack at 5000 K, held it at 3200 K for 4.5 ps, cooled it to 1400 K in 9 ps and then to 100 K, and relaxed it. r²SCAN at 500 eV (PAW, Γ point, dipole correction) then relaxed it for up to 12 steps, towards 0.12 eV/Å. Atoms tagged 0 stayed where the potentials put them, and those tagged 2 moved as one body. The undoped stacks' and crystalline oxides' values were calculated beforehand in the DFT code, with the same PAW files. A threshold shift is the vacuum step of a blank, which is the same stack with a layer of HfO₂, less this stack's. The blank's layer has as many cations as this one. What HSE06 adds to the blank is taken from a blank with eight. No cell was tested for whether bonds still join the silica to the hafnia.", "check_against_measurements": "At this dose the method failed its check. With La, Al and Y, mean shifts from the blank were 0.37 V off, where predicting no shift gives 0.29, though the three came out in the measured order. From the stack with no layer, which wasn't the check's zero, they were 0.20 V off. The measured values were interpolated or scaled from other doses, and the other elements and quantities are unchecked at this one. Measured with Mg alone, in other stacks: −0.2 V (Ritzenthaler et al., ICICDT 2015) and −0.5 V (Sato et al., VLSI Symposium 2008), both at unknown doses. No measured shift was compared for Po.", "limits": "There is no silicon channel, gate metal or fixed charge, and the layer was put at the interface by hand. The potentials have no explicit long-range electrostatics. PET-MAD's energies favour large dipoles more than r²SCAN's do, so it probably exaggerates differences between layers. The slab's free faces can set its gap. The melt's height is fixed by an assumed volume for each oxide, which the added thickness mostly repeats.", "note": "This is one small glass. Its step scatters from glass to glass by 0.6 to 1.2 V, depending on the layer, so only the mean of many is a prediction. A state's shares are as the DFT code divides it among the atoms, and another division would give other shares.", "zero_of_the_shifts": "The blank only adds HfO₂ to HfO₂, which should shift nothing, yet its vacuum step lies 0.41 ± 0.05 V from that of the stack with no layer, for an unknown cause. So the zero of these shifts is unsure by about that much, and those from the blank were mostly more negative than the measured ones.", "threshold_shift_of_all_cells_V": {"mean": -0.661, "standard_error": 0.072, "cells": 127, "mean_from_the_stack_with_no_layer": -0.252}, "r2SCAN": {"vacuum_step_hafnia_less_silica_eV": -0.566, "slab_gap_eV": 2.595, "highest_filled_state_shares": {"O": 0.95, "Si": 0.0, "Hf": 0.05, "Mg": 0.0, "Po": 0.0}, "lowest_empty_state_shares": {"O": 0.48, "Si": 0.03, "Hf": 0.02, "Mg": 0.01, "Po": 0.46}, "threshold_shift_V": -1.41, "largest_force_left_eV_per_angstrom": 0.959, "dopants": {"Mg": {"effective_coordination_number": 4.57, "oxygen_bond_angstrom": 2.037, "share_of_its_oxygens_on_Si": 0.15, "share_of_its_oxygens_on_Hf": 0.77}, "Po": {"effective_coordination_number": 3.8, "oxygen_bond_angstrom": 2.107, "share_of_its_oxygens_on_Si": 0.35, "share_of_its_oxygens_on_Hf": 0.45}}, "Si_O_Si_bridges": 40, "oxygens_on_one_Si": 17, "O_O_bonds": 0}, "structure_from_the_learned_potentials": {"cell_angstrom": [10.5, 10.5, 30.0], "elements": "O O Si O Si O O O O O Si Si O O O O O O O Si O O Si O O O O O Si O O O O Si O Si O Si O O Si O O O Si O O O Si O Si Si Si Si Si O O O O O O O O O Si Si Si Si O Si O Si Hf O O O Hf Hf O O O O O O Hf Hf O O O O O O O O O O O O O O O Hf Hf O O Hf Hf O O Hf Hf O O O Hf O O Hf Hf Hf O Hf O O O O O Hf O O Hf Hf O Hf O O O O Hf Hf O O Hf Hf Mg O O Mg Mg O O O O O Po O Mg Po O Mg O O Po Po Mg O O O Po O O O O Po", "tags": "000100110111100000111011001101010000010101100100101111111100111110000000112212212121222121111221222222112111122221221122112121122211211112121112111111111111111111111111111111", "positions_angstrom": [[3.497, 2.172, 6.299], [4.709, 10.22, 8.626], [0.591, 2.062, 8.661], [7.376, 2.582, 9.199], [2.102, 1.363, 6.309], [1.678, 7.81, 5.201], [0.855, 2.14, 10.25], [2.993, 3.329, 11.497], [9.574, 1.588, 8.317], [8.532, 0.689, 10.662], [6.96, 4.097, 9.845], [9.396, 5.02, 11.671], [5.525, 3.649, 10.715], [1.025, 2.388, 5.644], [9.637, 4.157, 6.392], [4.038, 8.484, 5.853], [7.383, 0.137, 8.268], [5.687, 0.768, 6.459], [5.166, 7.763, 10.63], [4.195, 4.429, 11.278], [9.701, 6.254, 10.576], [10.448, 8.305, 8.934], [4.598, 1.025, 9.595], [8.42, 3.951, 10.84], [1.365, 6.654, 7.582], [8.922, 6.267, 8.013], [10.453, 5.886, 15.688], [2.42, 7.872, 9.836], [2.509, 8.99, 5.959], [4.737, 8.712, 13.583], [2.26, 10.498, 5.434], [3.163, 0.996, 10.39], [4.19, 7.248, 8.23], [8.236, 1.189, 9.136], [9.948, 6.637, 5.666], [6.011, 10.142, 7.6], [7.526, 5.428, 5.972], [3.901, 7.108, 9.786], [5.747, 3.474, 6.374], [6.787, 5.693, 10.675], [4.978, 2.168, 6.914], [8.423, 5.215, 13.026], [6.868, 10.326, 12.82], [4.911, 2.234, 8.557], [9.001, 5.64, 6.521], [8.024, 8.321, 14.692], [5.216, 6.1, 6.334], [1.629, 1.094, 7.858], [8.189, 0.579, 12.231], [0.963, 3.523, 8.021], [6.765, 7.268, 10.765], [9.238, 7.179, 9.298], [2.133, 1.972, 11.225], [3.448, 9.934, 17.15], [2.942, 5.569, 17.451], [3.696, 5.573, 10.235], [7.848, 7.936, 9.718], [9.162, 9.792, 12.666], [6.573, 4.87, 8.427], [2.074, 9.091, 7.512], [7.834, 1.032, 16.673], [5.68, 0.865, 10.793], [9.905, 7.481, 13.0], [1.588, 1.072, 12.509], [8.478, 8.328, 13.142], [6.244, 4.941, 6.82], [4.938, 7.596, 6.862], [1.471, 7.997, 8.507], [6.199, 8.6, 7.134], [1.042, 6.544, 5.983], [1.518, 5.007, 5.699], [0.704, 3.779, 6.419], [1.023, 6.578, 19.505], [4.736, 0.089, 21.223], [6.516, 6.512, 22.984], [10.016, 3.989, 22.794], [3.862, 7.013, 13.484], [8.265, 5.397, 23.276], [8.261, 9.276, 24.729], [10.245, 5.068, 18.918], [6.515, 3.988, 22.792], [8.262, 5.233, 21.183], [3.015, 6.511, 22.985], [8.539, 2.716, 20.305], [4.765, 5.398, 23.276], [1.264, 0.149, 23.261], [8.268, 6.837, 24.796], [3.998, 0.875, 16.631], [10.014, 1.268, 22.976], [2.244, 7.724, 20.487], [9.895, 8.368, 16.586], [1.346, 10.367, 20.957], [2.671, 5.131, 19.005], [4.762, 9.277, 24.733], [4.765, 6.836, 24.799], [5.234, 8.348, 19.69], [6.512, 9.24, 22.78], [4.763, 4.023, 24.745], [10.015, 6.514, 22.974], [4.763, 1.581, 24.79], [10.015, 9.243, 22.778], [6.516, 7.986, 24.366], [1.218, 7.894, 15.922], [6.546, 0.836, 19.039], [3.015, 9.238, 22.779], [9.964, 9.469, 20.676], [9.834, 4.137, 20.665], [3.602, 2.487, 19.584], [9.829, 0.334, 19.117], [1.264, 5.397, 23.274], [10.015, 7.985, 24.361], [1.266, 4.023, 24.746], [1.264, 1.58, 24.792], [10.458, 2.389, 17.914], [3.015, 7.986, 24.366], [3.014, 1.264, 22.974], [4.534, 5.892, 17.301], [6.592, 4.348, 17.042], [10.015, 2.73, 24.374], [6.514, 2.73, 24.372], [0.046, 3.057, 15.04], [5.707, 7.676, 17.855], [8.263, 4.023, 24.748], [1.222, 5.263, 21.15], [3.013, 3.987, 22.79], [4.749, 4.9, 21.109], [5.031, 3.14, 16.743], [4.763, 0.148, 23.26], [1.26, 6.836, 24.796], [6.514, 1.264, 22.978], [8.459, 9.71, 16.186], [3.019, 4.064, 20.673], [8.264, 1.581, 24.794], [3.465, 9.228, 20.537], [7.115, 6.268, 17.044], [4.412, 8.701, 16.804], [6.336, 3.464, 18.867], [1.263, 9.276, 24.732], [8.329, 1.863, 18.539], [8.264, 0.151, 23.26], [8.423, 3.54, 17.217], [2.524, 2.859, 14.381], [4.993, 1.87, 18.352], [3.014, 2.73, 24.37], [8.71, 6.792, 16.016], [7.218, 8.875, 17.431], [3.399, 10.217, 18.759], [8.648, 2.335, 15.416], [6.624, 4.142, 20.788], [1.078, 2.783, 20.549], [9.734, 0.574, 15.065], [4.512, 5.195, 12.711], [1.302, 9.177, 14.128], [2.091, 4.5, 16.556], [0.903, 8.697, 12.223], [1.958, 6.959, 17.594], [6.432, 9.927, 20.542], [6.977, 3.683, 13.023], [7.184, 3.761, 15.034], [10.459, 4.209, 17.174], [2.32, 7.242, 12.332], [2.713, 6.78, 15.028], [1.173, 1.166, 14.68], [1.249, 4.637, 14.349], [4.19, 2.344, 15.262], [1.949, 9.662, 16.596], [8.238, 10.226, 21.162], [5.298, 1.886, 13.73], [1.225, 1.35, 19.138], [7.294, 7.757, 12.222], [0.275, 4.465, 12.292], [8.325, 1.987, 13.086], [9.983, 7.799, 19.732], [4.893, 0.193, 12.653]]}, "structure_after_r2SCAN": {"cell_angstrom": [10.5, 10.5, 30.0], "elements": "O O Si O Si O O O O O Si Si O O O O O O O Si O O Si O O O O O Si O O O O Si O Si O Si O O Si O O O Si O O O Si O Si Si Si Si Si O O O O O O O O O Si Si Si Si O Si O Si Hf O O O Hf Hf O O O O O O Hf Hf O O O O O O O O O O O O O O O Hf Hf O O Hf Hf O O Hf Hf O O O Hf O O Hf Hf Hf O Hf O O O O O Hf O O Hf Hf O Hf O O O O Hf Hf O O Hf Hf Mg O O Mg Mg O O O O O Po O Mg Po O Mg O O Po Po Mg O O O Po O O O O Po", "tags": "000100110111100000111011001101010000010101100100101111111100111110000000112212212121222121111221222222112111122221221122112121122211211112121112111111111111111111111111111111", "positions_angstrom": [[3.497, 2.172, 6.299], [4.709, 10.22, 8.626], [0.591, 2.062, 8.661], [7.391, 2.581, 9.196], [2.102, 1.363, 6.309], [1.678, 7.81, 5.201], [0.867, 2.136, 10.244], [3.085, 3.287, 11.399], [9.574, 1.588, 8.317], [8.532, 0.678, 10.654], [7.041, 4.104, 9.841], [9.549, 5.024, 11.588], [5.646, 3.652, 10.763], [1.025, 2.388, 5.644], [9.637, 4.157, 6.392], [4.038, 8.484, 5.853], [7.383, 0.137, 8.268], [5.687, 0.768, 6.459], [5.178, 7.681, 10.678], [4.275, 4.41, 11.234], [9.808, 6.248, 10.507], [10.448, 8.305, 8.934], [4.578, 1.018, 9.592], [8.538, 3.975, 10.767], [1.365, 6.654, 7.582], [8.922, 6.267, 8.013], [11.071, 5.828, 15.497], [2.437, 7.844, 9.808], [2.509, 8.99, 5.959], [4.726, 9.057, 13.255], [2.26, 10.498, 5.434], [3.138, 0.948, 10.338], [4.19, 7.248, 8.23], [8.236, 1.189, 9.136], [9.948, 6.637, 5.666], [6.011, 10.142, 7.6], [7.526, 5.428, 5.972], [3.904, 7.068, 9.773], [5.747, 3.474, 6.374], [6.88, 5.702, 10.681], [4.978, 2.168, 6.914], [8.67, 5.3, 12.952], [6.904, 10.549, 12.884], [4.911, 2.234, 8.557], [9.001, 5.64, 6.521], [8.353, 8.251, 14.65], [5.216, 6.1, 6.334], [1.629, 1.094, 7.858], [8.28, 0.622, 12.242], [0.963, 3.523, 8.021], [6.826, 7.271, 10.783], [9.272, 7.175, 9.286], [2.156, 1.935, 11.209], [4.117, 9.876, 16.866], [3.701, 5.427, 17.181], [3.752, 5.513, 10.153], [7.888, 7.944, 9.733], [9.201, 9.814, 12.653], [6.573, 4.87, 8.427], [2.074, 9.091, 7.512], [8.235, 0.973, 16.565], [5.622, 0.88, 10.831], [10.106, 7.536, 12.801], [1.686, 1.065, 12.501], [8.67, 8.283, 13.07], [6.244, 4.941, 6.82], [4.938, 7.596, 6.862], [1.471, 7.997, 8.507], [6.199, 8.6, 7.134], [1.042, 6.544, 5.983], [1.518, 5.007, 5.699], [0.704, 3.779, 6.419], [1.858, 6.444, 19.28], [5.501, -0.077, 20.958], [7.307, 6.411, 22.727], [10.807, 3.888, 22.537], [4.167, 7.216, 13.181], [9.057, 5.295, 23.019], [9.053, 9.175, 24.473], [11.05, 4.968, 18.636], [7.307, 3.886, 22.536], [9.05, 5.128, 20.899], [3.806, 6.41, 22.729], [9.393, 2.543, 20.141], [5.556, 5.296, 23.019], [2.055, 0.048, 23.005], [9.06, 6.736, 24.539], [4.453, 0.866, 16.296], [10.806, 1.167, 22.719], [3.322, 7.49, 20.005], [10.433, 8.332, 16.383], [2.173, 10.212, 20.651], [3.451, 4.921, 18.701], [5.554, 9.176, 24.477], [5.557, 6.735, 24.542], [5.951, 8.22, 19.466], [7.304, 9.139, 22.524], [5.555, 3.922, 24.488], [10.807, 6.413, 22.717], [5.554, 1.48, 24.534], [10.807, 9.142, 22.522], [7.307, 7.885, 24.11], [1.769, 7.82, 15.813], [7.171, 0.617, 18.968], [3.806, 9.136, 22.523], [10.742, 9.445, 20.407], [10.615, 4.022, 20.426], [4.399, 2.298, 19.482], [10.609, 0.334, 18.756], [2.055, 5.296, 23.018], [10.807, 7.883, 24.104], [2.057, 3.922, 24.49], [2.056, 1.479, 24.536], [11.724, 2.213, 17.145], [3.806, 7.885, 24.11], [3.806, 1.162, 22.718], [5.27, 5.818, 17.036], [7.268, 4.235, 16.995], [10.806, 2.629, 24.117], [7.306, 2.628, 24.116], [0.418, 3.157, 14.834], [6.353, 7.612, 17.643], [9.055, 3.922, 24.492], [2.028, 5.153, 20.884], [3.805, 3.886, 22.534], [5.54, 4.793, 20.813], [5.638, 3.094, 16.762], [5.555, 0.046, 23.004], [2.052, 6.734, 24.54], [7.306, 1.163, 22.721], [8.957, 9.671, 16.053], [3.823, 3.944, 20.442], [9.056, 1.48, 24.538], [4.082, 9.209, 20.37], [7.801, 6.15, 17.016], [5.122, 8.689, 16.474], [7.134, 3.194, 18.746], [2.055, 9.174, 24.476], [8.813, 1.691, 18.51], [9.056, 0.049, 23.004], [9.14, 3.329, 17.111], [2.847, 2.798, 14.151], [5.639, 1.624, 18.177], [3.806, 2.628, 24.114], [9.297, 6.741, 15.918], [7.897, 8.798, 17.374], [4.222, 10.197, 18.464], [9.055, 2.292, 15.282], [7.406, 4.044, 20.593], [1.823, 2.696, 20.122], [10.141, 0.604, 14.918], [4.568, 5.235, 12.624], [1.616, 9.138, 14.113], [3.082, 4.36, 16.127], [1.16, 8.847, 12.228], [2.638, 6.739, 17.315], [7.179, 9.606, 20.406], [7.204, 3.725, 13.059], [7.714, 3.839, 15.005], [11.059, 4.116, 16.874], [2.501, 7.306, 12.22], [3.216, 6.838, 14.774], [1.559, 1.217, 14.86], [1.615, 4.571, 13.967], [4.397, 2.741, 15.367], [2.571, 9.503, 16.575], [9.014, 10.155, 20.863], [5.576, 2.318, 13.762], [2.03, 1.233, 18.744], [7.345, 7.79, 12.25], [0.467, 4.459, 12.151], [8.534, 2.047, 13.039], [10.927, 7.795, 19.459], [4.994, 0.563, 12.74]]}, "run_times": ["melt and quench of 2 cells with the learned potential PET-MAD, 64 runs (174 atoms): 2,159 to 5,844 s each on 4 vCPUs (AMD EPYC, Intel Xeon).", "r²SCAN relaxation, 128 runs (174 atoms): 508 to 2,954 s each on 16 vCPUs (AMD EPYC, Intel Xeon).", "HSE06 single point, 4 runs (174 atoms): 959 to 1,443 s each on 16 vCPUs (AMD EPYC)."]}